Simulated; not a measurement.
{"formula": "AgMn2SnSe4", "space_group": "I-42m", "property": "band gap", "method": {"name": "HSE06, without phonons or spin–orbit coupling", "program": "dft", "known_error": "In our tests HSE06 left no gap in two magnets that are measured to have one of about 1 eV or more."}, "notes": ["The calculation keeps the crystal's symmetry, so it could miss a gap that needs orbitals or charges to order, or atoms to pair.", "The remaining notes are on the crystal's structure and ground state.", "Without a U, r²SCAN+rVV10 can turn an insulating sulfide or selenide with moments into a metal, as r²SCAN did GaV₄S₈ in our tests, though most such metals had no gap in HSE06 either.", "r²SCAN+rVV10 can give a metal moments that are too large, or that the real one lacks, and can choose the wrong order."], "values": {"band_gap_eV": 0.0}, "structure": {"cell": {"a": 5.957, "c": 12.112}, "sites": [["Ag", "2a", 0, 0, 0], ["Mn", "4d", 0, 0.5, 0.25], ["Sn", "2b", 0, 0, 0.5], ["Se", "8i", 0.2452, 0.2452, 0.1356]], "relaxed_in": "r²SCAN+rVV10", "starting_structure": "a calculated one from the Alexandria database"}, "ground_state": {"method": "r²SCAN+rVV10", "program": "dft", "energy_above_hull_meV_per_atom": 104, "band_gap_eV": 0.0, "band_gap_with_spin_orbit_eV": 0.0, "magnetic_order": "ferromagnetic"}, "notes_on_the_results": {"notes": ["The valence and conduction bands overlap, by at least 0.20 eV.", "It isn't counted as a half-metal in HSE06: the minority spin has a gap of 1.26 eV, but the Fermi level lies at or beyond its lower edge."]}, "run_times": {"this_property": ["HSE06 single point with band energies, 2 runs (8 atoms, 75 k-points, bands at 6 k-points, spin-polarised): 52 to 67 s each on 16 vCPUs (AMD EPYC).", "PBEsol+U single point, 2 runs (8 atoms, 16 k-points, spin-polarised): 8 to 11 s each on 4 vCPUs (AMD EPYC).", "PBEsol+U search for the lowest filling of the orbitals (8 atoms, 16 k-points, spin-polarised, light settings): 14 s on 4 vCPUs (AMD EPYC).", "Together these used 34 vCPU-minutes."]}}